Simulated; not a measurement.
{"formula": "Ca4OCl6", "space_group": "P6_3mc", "property": "large polarons", "method": {"name": "r²SCAN, by Fröhlich's model and Feynman's solution of it, from the band masses, the Born charges and the vibrations at Γ", "program": "dft", "known_error": "In our tests on six simple semiconductors and halides, the electrons' coupling lay within 20% of the value that follows from measurements in five (listed by Devreese, arXiv:cond-mat/0004497) and was half of it in CuCl (whose measured phonon we took from memory), and holes, edges of d or f bands and compounds of Pb, Bi or Po weren't tested."}, "notes": ["Masses are in electron masses, at the polar phonons' energy from each band edge, and α is the Fröhlich coupling. The model leaves out short-range forces, which can trap a carrier whatever its α.", "Here k is in the reciprocal vectors of the cell that is given.", "The remaining notes are on the crystal's structure and ground state.", "The gap of a halide in r²SCAN is typically 25 to 35% too narrow, by our tests."], "caution": "Some of these results are doubtful; see the notes after them.", "values": {"electron_frohlich_coupling": null, "electron_polaron_binding_meV": null, "electron_polaron_mass_m_e": null, "hole_frohlich_coupling": null, "hole_polaron_binding_meV": null, "hole_polaron_mass_m_e": null, "mean_longitudinal_polar_phonon_meV": 37}, "structure": {"cell": {"a": 9.055, "c": 6.849}, "sites": [["Ca", "2b", "1/3", "2/3", 0], ["Ca", "6c", 0.1985, 0.8015, 0.4267], ["O", "2b", "1/3", "2/3", 0.3209], ["Cl", "6c", 0.1372, 0.8628, 0.0425], ["Cl", "6c", 0.4635, 0.5365, 0.7178]], "relaxed_in": "r²SCAN", "starting_structure": "a calculated one from the Materials Project"}, "ground_state": {"method": "r²SCAN", "program": "dft", "energy_above_hull_meV_per_atom": 0, "magnetic_order": "none"}, "notes_on_the_results": {"notes": ["ε∞ is 3.09 and ε₀ is 9.75, and 1/ε∞ − 1/ε₀, as a mean over directions, is 0.221. The longitudinal polar modes that screen most lie between 28 and 58 meV.", "Electrons, at Γ: the conductivity mass is 0.69, and α uses ⟨√m⟩² = 0.45. Summed over the polar modes, α is 2.89, and with a mean phonon of 37 meV the length √(ħ/2mω) is 15.0 Å. The polaron is bound by 112 meV, and its mass is 1.3. None of these numbers for the electrons counts as a value, since in some directions their band turns back short of the energy at which its mass is fitted, which can make the conductivity mass several times too light, and since in r²SCAN another valley at a point near k = (0.5, 0, 0.13), or a flat stretch of the band, lies within 0.05 eV of their edge, and the model leaves that out.", "Holes, at M: the conductivity mass is 3.2, and α uses ⟨√m⟩² = 3.5. Summed over the polar modes, α is 7.99, and with a mean phonon of 37 meV the length √(ħ/2mω) is 5.4 Å. The polaron is bound by 362 meV, and its mass is 200. With the band's anisotropy, the coupling is taken to add to the polaron's mass as α = 9.04 would in a round band. By direction and band, the masses run from about 1.7 to 5.9 or more, so one mass stands for them only roughly. The polaron's binding and mass are unsure, since so strongly coupled a carrier may well trap itself and hop, which a large polaron's model doesn't describe. None of these numbers for the holes counts as a value, since in r²SCAN another valley at H, or a flat stretch of the band, lies within 0.05 eV of their edge, and the model leaves that out."]}, "run_times": {"this_property": ["r²SCAN DFPT Γ-point phonons, permittivity and Born charges with their ground state (22 atoms, 36 k-points, further k-points of its own for the field's response): 64 s on 16 vCPUs (AMD EPYC).", "r²SCAN single point with band energies, 4 runs (22 atoms, 36 k-points): from 14 s (bands at 17 k-points) to 23 s (bands at 49 k-points) on 16 vCPUs (AMD EPYC), summing to 71 s.", "r²SCAN single point with band energies, 2 runs (22 atoms, 36 k-points): 24 s (bands at 9 k-points) and 43 s (bands at 15 k-points) on 4 vCPUs (AMD EPYC).", "Together these used 40 vCPU-minutes."]}}